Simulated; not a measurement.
{"formula": "Li3OBr", "space_group": "Pm-3m", "property": "Seebeck coefficient against doping and temperature", "of": {"carriers": "electrons"}, "method": {"name": "Boltzmann equation at a constant relaxation time, on HSE06's bands with spin–orbit coupling, as our own script fitted them to its levels and r²SCAN's", "program": "The DFT code and BoltzTraP2 26.3.1", "known_error": "In our only tests with gaps over 1 eV in r²SCAN, on three oxides and TiCoSb, whose gaps reach 2.2 eV, it fell short of all 14 measured coefficients, typically by a third."}, "notes": ["BoltzTraP2 interpolated the bands from 173 k-points that symmetry leaves distinct, and misses further points near the edges by about 1 meV.", "Each mass is that of one parabolic band with as many electrons and the same conductivity or Seebeck coefficient.", "While one sign of carrier conducts, the coefficient depends on how the relaxation time changes with energy, and not on its length. The second set of values has scattering in proportion to the density of states, which in doped crystals missed measurements by more, nearly always falling short, and sometimes had the wrong sign.", "The highest power factor is sought among the dopings of 10¹⁷ to 10²¹ per cm³ that give the coefficient the carriers' own sign, and leave the Fermi level within 0.5 eV of the gap.", "Doping only moves the Fermi level in the static crystal's bands, which is crude at 10²¹ per cm³. Phonon drag and polarons are left out, and whether the crystal can be so doped or so heated isn't calculated.", "The remaining notes are on the crystal's structure and ground state.", "The gap in r²SCAN is typically 20 to 30% too narrow, by our tests."], "values": {"net_doping_per_cm3": [1e+18, 1e+19, 1e+20, 1e+21], "seebeck_coefficient_microvolt_per_K": {"300 K": [-494, -299, -125, -37], "600 K": [-588, -391, -203, -72], "900 K": [-648, -450, -258, -104]}, "seebeck_coefficient_with_scattering_by_density_of_states_microvolt_per_K": {"300 K": [-443, -250, -89, -18], "600 K": [-534, -337, -153, -36], "900 K": [-587, -389, -198, -56]}, "conductivity_over_relaxation_time_1e18_per_ohm_m_s": {"300 K": [0.07, 0.69, 6.8, 62], "600 K": [0.067, 0.67, 6.7, 61], "900 K": [0.065, 0.65, 6.5, 60]}, "fermi_level_above_the_conduction_band_bottom_eV": {"300 K": [-0.08, -0.02, 0.07, 0.32], "600 K": [-0.22, -0.1, 0.04, 0.31], "900 K": [-0.38, -0.21, -0.01, 0.29]}, "conductivity_mass_in_electron_masses": {"300 K": [0.4, 0.41, 0.41, 0.46], "600 K": [0.42, 0.42, 0.42, 0.46], "900 K": [0.43, 0.43, 0.44, 0.47]}, "seebeck_mass_in_electron_masses": {"300 K": [1.0, 1.0, 1.0, 1.2], "600 K": [1.0, 1.0, 1.1, 1.2], "900 K": [1.1, 1.1, 1.1, 1.3]}, "highest_power_factor_over_relaxation_time_1e10_W_per_m_K2_s": {"300 K": 11, "600 K": 33, "900 K": 65}, "doping_at_that_power_factor_per_cm3": {"300 K": 9e+19, "600 K": 5e+20, "900 K": 9e+20}, "seebeck_coefficient_at_that_power_factor_microvolt_per_K": {"300 K": -130, "600 K": -103, "900 K": -112}, "gap_of_these_bands_eV": 5.85}, "structure": {"cell": {"a": 3.953}, "sites": [["Li", "3c", 0, 0.5, 0.5], ["O", "1b", 0.5, 0.5, 0.5], ["Br", "1a", 0, 0, 0]], "relaxed_in": "r²SCAN", "starting_structure": "a calculated one from the Materials Project"}, "ground_state": {"method": "r²SCAN", "program": "dft", "energy_above_hull_meV_per_atom": 40, "magnetic_order": "none"}, "notes_on_the_results": {"notes": ["The bands are r²SCAN's, corrected by a fit to HSE06's own levels at 58 k-points. Near the edges the fit misses a point that is left out of it by about 1 meV, on average.", "The bands have a gap of 5.85 eV, against a gap of 5.15 eV in r²SCAN with spin–orbit coupling.", "Within 0.3 eV of their bottom, the conduction bands have minima at M (3 valleys) and at Γ (one valley, 0.20 eV higher). Valleys with a barrier of under 15 meV between them count as one."]}, "run_times": {"this_property": ["r²SCAN+SOC single point with band energies, 5 runs (5 atoms, 128 k-points): from 5 s (bands at 10 k-points) to 11 s (bands at 112 k-points) on 4 vCPUs (AMD EPYC), summing to 36 s.", "Gaussian-process model of a hybrid's correction to the bands, 3 runs: 1 s each on 4 vCPUs (Intel Xeon), summing to 3 s.", "HSE06+SOC single point with band energies, 2 runs (5 atoms, 5×5×5 k-mesh, light settings): 15 s (bands at 20 k-points) and 16 s (bands at 28 k-points) on 16 vCPUs (AMD EPYC).", "BoltzTraP2, band interpolation and Boltzmann transport (5 atoms, 4 bands, 173 irreducible k-points): 6 s on 4 vCPUs (Intel Xeon).", "BoltzTraP2, band interpolation and search for valleys (5 atoms, 4 bands, 173 irreducible k-points): 3 s on 4 vCPUs (Intel Xeon).", "Together these used 11 vCPU-minutes."]}}